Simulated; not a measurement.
{"formula": "PbTeO4", "space_group": "C2/c", "property": "effective masses", "method": {"name": "r²SCAN without spin–orbit coupling or phonons, as the bare bands' conductivity masses, averaged over each edge's carriers at 300 K", "program": "The DFT code and BoltzTraP2 26.3.1", "known_error": "In our tests against HSE06 with spin–orbit coupling, r²SCAN's mean masses were 8% off for the electrons of 12 semiconductors and 13% off for the holes of nine, which were mostly too light."}, "notes": ["A carrier's mass is the harmonic mean over directions.", "The distance to the next band is the least at one k-point, among the states within 0.1 eV of the edge.", "Spin–orbit coupling on its heavy atoms can change the masses markedly.", "Coordinates of k are in the reciprocal axes of the conventional cell.", "The remaining notes are on the crystal's structure and ground state.", "The gap in r²SCAN is typically 20 to 30% too narrow, by our tests."], "caution": "Some of these results are doubtful; see the notes after them.", "values": {"electron_mass_mₑ": 1.3, "electron_masses_by_direction_mₑ": {"at 17° from c": 0.98, "along b": 1.0, "at 17° from the normal to the bc plane": 3.5}, "electron_density_of_states_mass_mₑ": 2.1, "effective_density_of_conduction_states_at_300_K_per_cm3": 7.6e+19, "conduction_bottom_at": "near k = (0.23, 0, 0.07)", "distance_to_the_next_conduction_band_eV": 1.77, "hole_mass_mₑ": 2.7, "hole_masses_by_direction_mₑ": {"at 15° from c": 1.5, "at 15° from the normal to the bc plane": 2.8, "along b": 9.7}, "hole_density_of_states_mass_mₑ": 5.3, "effective_density_of_valence_states_at_300_K_per_cm3": 3.1e+20, "valence_top_at": "near k = (0.44, 0, 0.14)", "distance_to_the_next_valence_band_eV": 0.29}, "structure": {"cell": {"a": 12.392, "b": 4.97, "c": 5.449, "beta": 105.66}, "sites": [["Pb", "4e", 0, 0.2431, 0.25], ["Te", "4c", 0.25, 0.25, 0], ["O", "8f", 0.1044, 0.384, 0.9406], ["O", "8f", 0.1969, 0.0486, 0.6773]], "relaxed_in": "r²SCAN", "starting_structure": "a calculated one from the Open Quantum Materials Database"}, "ground_state": {"method": "r²SCAN", "program": "dft", "energy_above_hull_meV_per_atom": 0, "magnetic_order": "none"}, "notes_on_the_results": {"notes": ["HSE06 puts the conduction bottom at Γ, so the electrons' masses may differ from these."]}, "run_times": {"this_property": ["r²SCAN single point with band energies, 5 runs (12 atoms, 60 k-points): from 7 s (bands at 104 k-points) to 14 s (bands at 320 k-points) on 16 vCPUs (AMD EPYC), summing to 54 s.", "r²SCAN single point with band energies (12 atoms, 60 k-points, bands at 2 k-points): 6 s on 4 vCPUs (AMD EPYC).", "BoltzTraP2, band interpolation and Boltzmann transport (12 atoms, 3 bands, 617 irreducible k-points): 9 s on 4 vCPUs (AMD EPYC).", "Together these used 15 vCPU-minutes."]}}